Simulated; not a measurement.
{"formula": "HgCrF5", "space_group": "C2/c", "property": "effective masses", "method": {"name": "r²SCAN+U without spin–orbit coupling or phonons, as the bare bands' conductivity masses, averaged over each edge's carriers at 300 K", "program": "The DFT code and BoltzTraP2 26.3.1"}, "notes": ["A carrier's mass is the harmonic mean over directions.", "The distance to the next band is the least at one k-point, among the states within 0.1 eV of the edge.", "The moments are held in their order, which a real crystal may have lost at 300 K. Another order, even of nearly the same energy, can halve or double a heavy mass.", "Values are capped at 50 mₑ. A heavier mass is only rough, and the interpolation's noise can make it far too light.", "These masses can depend strongly on the U, and with the same U two codes differed by a quarter in one of our tests. Real carriers in such a crystal may hop as small polarons, which are left out.", "Coordinates of k are in the reciprocal axes of the conventional cell.", "The remaining notes are on the crystal's structure and ground state.", "In our tests on five chlorides and bromides, the gap in r²SCAN with a U was up to 1.5 eV too narrow. We have tested no fluoride, whose gap may be several eV too narrow.", "r²SCAN+U can choose the wrong magnetic order, or give one to a crystal that really has none."], "caution": "Some of these results are doubtful; see the notes after them.", "structure": {"cell": {"a": 8.637, "b": 6.503, "c": 7.605, "beta": 113}, "sites": [["Hg", "4e", 0, 0.468, 0.25], ["Cr", "4a", 0, 0, 0], ["F", "4e", 0, 0.0547, 0.25], ["F", "8f", 0.0517, 0.2847, 0.9939], ["F", "8f", 0.2297, 0.0743, 0.6153]], "relaxed_in": "r²SCAN+U (U = 1 eV on Cr)", "starting_structure": "a calculated one, made by putting other elements into a structure from the Materials Project or the Crystallography Open Database and relaxing it with the learned potential PET-OMat"}, "values": {"electron_mass_mₑ": 0.71, "electron_masses_by_direction_mₑ": {"at 3° from the normal to the bc plane": 0.51, "along b": 0.85, "at 3° from c": 0.9}, "electron_density_of_states_mass_mₑ": 0.72, "effective_density_of_conduction_states_at_300_K_per_cm3": 1.5e+19, "conduction_bottom_at": "Γ", "distance_to_the_next_conduction_band_of_its_spin_eV": 1.24, "hole_mass_mₑ": 38, "hole_masses_by_direction_mₑ": {"at 3° from a": 22, "along b": 35, "at 3° from the normal to the ab plane": "over 50"}, "hole_density_of_states_mass_mₑ": 26, "effective_density_of_valence_states_at_300_K_per_cm3": 3.3e+21, "valence_top_at": "zone-boundary point k = (0.5, 0.5, −0.5)", "distance_to_the_next_valence_band_of_its_spin_eV": 0.06}, "ground_state": {"method": "r²SCAN+U", "program": "dft", "energy_above_hull_meV_per_atom": 32, "magnetic_order": "antiferromagnetic"}, "notes_on_the_results": {"notes": ["Holes, whose edge lies at the zone-boundary point k = (0.5, 0.5, −0.5): 21.6 mₑ at 3° from a, 35.2 along b and 300 at 3° from the normal to the ab plane, with a harmonic mean of 38.4. Their density-of-states mass, with all bands and valleys, is 26.0 mₑ. At the edge's own wavevector, the next band of its spin lies 0.17 eV lower. Among the states within 0.1 eV of the edge, that vertical distance falls to about 0.06 eV.", "The gap of these bands, 2.31 eV, is well under HSE06's, 3.91, but HSE06 can overstate the gaps of such compounds, so either may be the nearer."], "on_the_method": {"known_error": "We have no test on magnets or on bands as narrow as its holes', whose masses depend strongly on the functional and the U, and whose real carriers often hop as small polarons."}}, "run_times": {"this_property": ["r²SCAN+U single point with band energies, 5 runs (14 atoms, 196 k-points, spin-polarised): from 21 s (bands at 320 k-points) to 27 s (bands at 302 k-points) on 16 vCPUs, summing to 2.0 min.", "BoltzTraP2, band interpolation and Boltzmann transport (14 atoms, 8 bands, 665 irreducible k-points): 13 s on 4 vCPUs (Intel Xeon).", "Together these used 33 vCPU-minutes."]}}